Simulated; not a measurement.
{"formula": "CsAgHfCl6", "space_group": "P-31c", "property": "electric field gradients and quadrupole couplings", "method": {"name": "r²SCAN+rVV10", "program": "dft", "known_error": "In our tests on 74 crystals, 83 quadrupole couplings of various elements lay typically 10% from the measured ones, and within 25% four times in five, though small ones can be far off."}, "notes": ["The gradients are for atoms at rest. Vzz is the tensor's principal value of largest size. A coupling is the size of eQVzz/h, for the isotope's tabulated quadrupole moment Q (Stone, IAEA, INDC(NDS)-0833, 2021).", "Spin–orbit coupling is left out, which can move the gradients at and beside Hf. In our tests it moved some heavy elements' by next to nothing, and Bi's in Bi₂Se₃ by over half.", "The remaining notes are on the crystal's structure and ground state.", "r²SCAN+rVV10 puts Cu's and Ag's filled d levels too high, so such a compound's gap is typically 1 to 2 eV too narrow, and can close."], "structure": {"cell": {"a": 6.801, "c": 15.08}, "sites": [["Cs", "2b", 0, 0, 0], ["Ag", "2c", "1/3", "2/3", 0.25], ["Hf", "2d", "2/3", "1/3", 0.25], ["Cl", "12i", 0.0313, 0.3831, 0.6547]], "relaxed_in": "r²SCAN+rVV10", "starting_structure": "a calculated one from the Alexandria database"}, "values": {"sites": {"Cs": {"Vzz_1e21_V_per_m2": -5.29, "asymmetry": 0.0, "isotope": "133Cs", "quadrupole_coupling_size_MHz": 0.439, "highest_NQR_line_MHz": 0.094}, "Ag": {"Vzz_1e21_V_per_m2": 1.69, "asymmetry": 0.0}, "Hf": {"Vzz_1e21_V_per_m2": -1.97, "asymmetry": 0.0, "isotope": "177Hf", "quadrupole_coupling_size_MHz": 161, "highest_NQR_line_MHz": 34.4}, "Cl": {"Vzz_1e21_V_per_m2": 5.73, "asymmetry": 0.68, "Vzz_axis": "towards a neighbouring Hf", "isotope": "35Cl", "quadrupole_coupling_size_MHz": 11.3, "highest_NQR_line_MHz": 6.08}}}, "ground_state": {"method": "r²SCAN+rVV10", "program": "dft", "energy_above_hull_meV_per_atom": 63, "magnetic_order": "none"}, "notes_on_the_results": {"notes": ["By Löwdin's projections, Cl's p orbital along the axis of Vzz holds 1.75 electrons, and the two across it 1.85 each on average. These counts move charge from anions to cations, so they compare only between sites with like neighbours, and to about 0.03 electron. In our tests an imbalance of under 0.2 electron followed the gradient poorly."]}, "run_times": {"this_property": ["r²SCAN+rVV10 single point with electric field gradients (18 atoms, 75 k-points): 15 s on 16 vCPUs (Intel Xeon).", "r²SCAN+rVV10 single point (18 atoms, 75 k-points): 8 s on 16 vCPUs (AMD EPYC).", "Together these used 6.1 vCPU-minutes."]}}